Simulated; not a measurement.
{"formula": "ScSnTaO6", "space_group": "P4_2nm", "property": "electronic permittivity and Born charges", "method": {"name": "HSE06 perturbation theory, with the ions held, on the structure from r²SCAN", "program": "dft", "known_error": "In our tests of HSE06 on 19 crystals without moments, the electronic permittivity was typically 2% from the measured one, and at worst 35% too low."}, "notes": ["The indices and the reflectance, at normal incidence, hold well below the gap and above the vibrations, and the polarisability is by Clausius and Mossotti's relation. A single permittivity is a mean over directions, and the single index and the reflectance follow from the mean electronic permittivity. The principal indices are listed lowest first, and the birefringence is their spread.", "Tensors have x along a and y in the plane of a and b, and a Born tensor is that of the atom at its site's listed position, with a row for each direction of the field. An element's sites are numbered in the structure's order.", "The structure's stability wasn't tested in HSE06.", "The values leave out spin–orbit coupling.", "The remaining notes are on the crystal's structure and ground state.", "In a wide-gap oxide of Ti, V, Nb, Ta, Mo or W, the gap in r²SCAN is typically 0 to 15% below the measured edge of absorption, by our tests."], "structure": {"cell": {"a": 4.769, "c": 9.457}, "sites": [["Sc", "2a", 0, 0, 0], ["Sn", "2a", 0, 0, 0.3318], ["Ta", "2a", 0, 0, 0.6678], ["O", "4c", 0.1896, 0.1896, 0.5038], ["O", "4c", 0.1945, 0.1945, 0.8228], ["O", "4c", 0.2036, 0.2036, 0.1693]], "relaxed_in": "r²SCAN", "starting_structure": "a calculated one from the Alexandria database"}, "values": {"electronic_permittivity": 4.23, "refractive_index": 2.06, "principal_refractive_indices": [2.018, 2.018, 2.131], "birefringence": 0.113, "reflectance_below_the_gap": 0.119, "electronic_polarisability_Å3_per_formula_unit": 13.3, "electronic_permittivity_tensor": [[4.07, 0, 0], [0, 4.07, 0], [0, 0, 4.54]], "born_charges_e": [{"site": "Sc", "mean": 4.11, "tensor": [[3.93, -0.49, 0], [-0.49, 3.93, 0], [0, 0, 4.45]]}, {"site": "Sn", "mean": 4.61, "tensor": [[4.49, -0.44, 0], [-0.44, 4.49, 0], [0, 0, 4.85]]}, {"site": "Ta", "mean": 6.81, "tensor": [[6.51, -0.68, 0], [-0.68, 6.51, 0], [0, 0, 7.42]]}, {"site": "O1", "mean": -2.58, "tensor": [[-2.32, -0.97, 0.49], [-0.97, -2.32, 0.49], [0.43, 0.43, -3.1]]}, {"site": "O2", "mean": -2.57, "tensor": [[-2.32, -0.99, -0.53], [-0.99, -2.32, -0.53], [-0.49, -0.49, -3.08]]}, {"site": "O3", "mean": -2.62, "tensor": [[-2.83, -1.48, 0.02], [-1.48, -2.83, 0.02], [-0.07, -0.07, -2.18]]}]}, "ground_state": {"method": "r²SCAN", "program": "dft", "energy_above_hull_meV_per_atom": 36, "magnetic_order": "none"}, "run_times": {"this_property": ["HSE06 single point (18 atoms, 18 k-points): 14 s on 16 vCPUs (AMD EPYC).", "HSE06 DFPT permittivity and Born charges with their ground state (18 atoms, 18 k-points, further k-points of its own for the field's response): 33 s on 16 vCPUs (AMD EPYC).", "Together these used 13 vCPU-minutes."]}}